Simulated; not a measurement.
{"formula": "Ni9Al2Sn", "space_group": "P4/mmm", "property": "Bader charges", "method": {"name": "r²SCAN, with Bader's analysis of the density", "program": "our DFT code", "known_error": "In our tests on over 100 crystals, our DFT code's and VASP's mean charges of an element differed by 0.01 e in the median, and by about 0.3 e at most, in perchlorates, where our DFT code's match a calculation with all the electrons."}, "notes": ["Sites are numbered by element in the order of the structure's list, and are given only where an element's atoms differ by 0.05 e or more.", "A Bader charge is not an oxidation state: in a salt it's usually smaller, and in an alloy it also counts how the atoms share the space.", "Our own script averages the atoms' charges, and gives any maximum of the density on a bond between two like atoms of a non-metal or metalloid to those atoms.", "Electrons between the atoms, as in an electride, count as an atom's unless the density has a maximum there.", "The values leave out spin–orbit coupling."], "caution": "The crystal's structure or ground state is in some doubt; see the notes after the results.", "values": {"mean_charges_e": {"Ni": -0.52, "Al": 2.02, "Sn": 0.59}, "charges_of_unlike_sites_e": {"Ni1": -0.25, "Ni2": -0.72, "Ni3": -0.55, "Ni4": -0.46}, "mean_basin_volumes_Å3": {"Ni": 12.6, "Al": 5.1, "Sn": 14.4}}, "structure": {"cell": {"a": 3.595, "c": 10.68}, "sites": [["Ni", "1a", 0, 0, 0], ["Ni", "2e", 0, 0.5, 0.5], ["Ni", "2g", 0, 0, 0.3385], ["Ni", "4i", 0, 0.5, 0.1787], ["Al", "2h", 0.5, 0.5, 0.3392], ["Sn", "1c", 0.5, 0.5, 0]], "relaxed_in": "r²SCAN", "starting_structure": "a calculated one from the Alexandria database"}, "ground_state": {"method": "r²SCAN", "program": "our DFT code", "energy_above_hull_meV_per_atom": 11, "magnetic_order": "ferromagnetic", "kind_of_order_is_decided_in_this_method": false}, "notes_on_the_results": {"notes": ["The remaining notes are on the crystal's structure and ground state.", "The magnetic order is undecided, since the lowest states are too close to rank with confidence. DFT often gives a metal weak moments that the real one lacks, so this one's may not be real."]}, "run_times": {"this_property": ["Our DFT code, r²SCAN single point with Bader charges (12 atoms, 784 k-points, spin-polarised): 39 s on 16 vCPUs (AMD EPYC)."]}}